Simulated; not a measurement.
{"formula": "AlHBr4", "space_group": "C2/c", "property": "one free layer's structure and bands, and the energy to peel it off the crystal", "method": {"name": "r²SCAN+rVV10, with HSE06 for the gap that is marked so", "program": "dft", "known_error": "In our tests its exfoliation energies lay within the wide scatter of measurements for three crystals and 35% under the one measurement for a fourth, the gaps of 11 monolayers were on average a fifth narrower than tunnelling spectra give on a substrate (which itself narrows them), and the ionisation energies of three dichalcogenides were within 0.15 eV of the usual values on a substrate, so that with the narrow gaps their affinities came out 0.4 to 0.6 eV too large, while wide-gap BN's ionisation energy was 1.5 eV too small. Those tests were all without HSE06."}, "notes": ["The layer's values leave out spin–orbit coupling.", "The shortest contact between the crystal's layers is Br–Br.", "The layer was relaxed with about 14 Å of vacuum between its images, keeping its symmetry, and wasn't tested for distortions or unstable vibrations. Its cell is converged to about 0.3% by its stress, with any steps made between relaxations in fixed cells.", "The space group and the ground state are the bulk crystal's, as are the sizes of the errors in the later notes, though their warnings about the method hold for the layer too.", "The remaining notes are on the crystal's structure and ground state.", "The gap of a halide in r²SCAN+rVV10 is typically 25 to 35% too narrow, by our tests."], "caution": "Some of these results are doubtful; see the notes after them.", "values": {"exfoliation_energy_meV_per_Å2": 5.7, "exfoliation_energy_meV_per_atom": 18, "exfoliation_energy_from_a_better_stacking_meV_per_Å2": 13.4, "layer_band_gap_eV": 4.39, "layer_gap_is_direct": true, "layer_valence_top_at": "Γ", "layer_conduction_bottom_at": "Γ", "layer_band_gap_hse06_eV": 4.99, "layer_ionisation_energy_eV": 7.28, "layer_electron_affinity_eV": 2.89, "layer_magnetic_order": "none", "layer_thickness_between_outermost_nuclei_Å": 5.44, "layer_strain_when_freed_percent": {"least": -0.3, "greatest": 0.2}, "layer_spacing_in_the_crystal_Å": 8.9, "shortest_contact_between_layers_Å": 3.77}, "structure": {"free_layer": {"layer_group_in_its_standard_setting": "p112/a", "cell": {"a": 5.995, "b": 6.338, "gamma": 93.67}, "columns": ["element", "x", "y", "height_Å"], "atoms": [["Al", 0.0, 0.75, -0.93], ["Al", 0.0, 0.25, 0.93], ["H", 0.5, 0.75, -2.579], ["H", 0.5, 0.25, 2.579], ["Br", 0.247, 0.6119, -2.718], ["Br", 0.753, 0.8881, -2.718], ["Br", 0.232, 0.0857, -0.872], ["Br", 0.768, 0.4143, -0.872], ["Br", 0.232, 0.5857, 0.872], ["Br", 0.768, 0.9143, 0.872], ["Br", 0.247, 0.1119, 2.718], ["Br", 0.753, 0.3881, 2.718]], "relaxed_in": "r²SCAN+rVV10"}, "bulk_crystal": {"cell": {"a": 5.997, "b": 17.793, "c": 6.347, "beta": 93.93}, "sites": [["Al", "4e", 0, 0.0517, 0.25], ["H", "4e", 0, 0.6446, 0.25], ["Br", "8f", 0.2321, 0.0492, 0.5869], ["Br", "8f", 0.2458, 0.1523, 0.1133]], "relaxed_in": "r²SCAN+rVV10", "starting_structure": "a calculated one from the Alexandria database"}}, "ground_state": {"method": "r²SCAN+rVV10", "program": "dft", "energy_above_hull_meV_per_atom": 58, "magnetic_order": "none"}, "notes_on_the_results": {"notes": ["By an estimate from runs of rigid layers, whose atoms were then relaxed, the crystal would gain 7.7 meV/Å² by sliding its layers to another stacking.", "Where the edges lie is less sure than the gap, since other valleys may come close.", "In HSE06, by the DFT code, at the same positions and without spin–orbit coupling, the layer's gap is 4.99 eV, direct or nearly so. The crystal's gap in HSE06 is 4.98 eV."]}, "run_times": {"this_property": ["r²SCAN+rVV10 single point, 48 runs (12 atoms): from 9 s (48 k-points) to 19 s (16 k-points, cell with vacuum) on 4 vCPUs (Intel Xeon), summing to 12 min.", "r²SCAN+rVV10 single point (12 atoms, 48 k-points): 3 s on 16 vCPUs (AMD EPYC).", "r²SCAN+rVV10 relaxation in a fixed cell, 6 runs (12 atoms, 4 steps): from 8 s to 10 s (both of those: 16 k-points, cell with vacuum) on 16 vCPUs (Intel Xeon), summing to 53 s.", "r²SCAN+rVV10 single point with band energies (12 atoms, 16 k-points, bands at 63 k-points, cell with vacuum): 22 s on 16 vCPUs (Intel Xeon).", "r²SCAN+rVV10 single point with band energies (12 atoms, 16 k-points, bands at 10 k-points, cell with vacuum): 21 s on 4 vCPUs (Intel Xeon).", "HSE06 single point with band energies (12 atoms, 12 k-points, bands at 2 k-points, cell with vacuum): 24 s on 32 vCPUs (Intel Xeon).", "HSE06 single point with band energies (12 atoms, 20 k-points, bands at 4 k-points): 10 s on 16 vCPUs (Intel Xeon).", "Together these used 86 vCPU-minutes."]}}